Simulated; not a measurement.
{"formula": "Ba3Ge5", "space_group": "Cmcm", "property": "barrier to an atom's migration", "of": {"atom": "Ge", "mechanism": "interstitial", "path": "the easiest"}, "method": {"name": "r²SCAN in a supercell, on paths from nudged elastic bands in the learned potential PET-MAD", "program": "The DFT code, with UPET 0.3.1 and ASE 3.30 for the paths", "known_error": ""}, "notes": ["The barrier is the least energy, above the lowest form of one isolated interstitial, at which the hops that were found join into an endless path. The energy to make the interstitial, its binding to other defects, and zero-point motion are left out.", "The supercell has 64 atoms and repeats every 13.5 Å, with the crystal's lattice held. The interstitial is neutral, since the crystal is a metal.", "The potential's own figures, the hops' lengths and the size corrections come from structures that the learned potential PET-MAD relaxed and DFT didn't. The potential was trained on r²SCAN.", "Each energy has its own size correction, for the strain between the defect and its periodic copies, which the potential finds in a cell of 320 atoms.", "An element's sites are numbered in the order in which the structure lists them.", "The search follows a limited number of forms and hops, and can miss a lower path.", "Fixed settings of the search for hops, unless a run says otherwise: BFGS relaxes the defect's forms to 0.015 eV/Å or for 150 steps, whichever comes first. Each hop is first relaxed halfway along, in up to 5 of the roomiest ways past the atoms in between. Only hops that may bear on a barrier, and a few more, get a band, by one of those ways. Another way gets one only if its middle lies below that band's top, so a lower way can be missed. A band starts with 5 to 9 images between its ends, and has springs of 1 eV/Å² and the improved tangent. FIRE moves it to 0.3 eV/Å or for 25 steps, and then, with its top image climbing and looser limits for the others, to 0.04 eV/Å or for 80 steps. A band that passes a resting place is split there. A top image that hasn't settled is then moved on its own, by BFGS. A hop is given up if its ends relax to other places, if over 0.12 eV/Å is left on its top image, or if an atom jumps over 2.2 Å between images. In a larger cell BFGS relaxes each form and saddle to 0.01 eV/Å or for 110 steps, with a saddle kept from moving along its unstable mode, or along its band if none is found. It counts as lost there if its fastest atom's distance to one of its 4 nearest neighbours changes by over 0.3 Å. Any band still running 120 minutes into the search is stopped, and so is any relaxation at 180 minutes.", "Fixed settings of the denser bands in PET-MAD: up to 12 hops that still have no saddle, and may decide the easiest path or the barrier that was asked for, get such bands from two starts, and keep the lower. Those have 7 to 35 images between their ends, whatever number the run has set, and springs of 5 eV/Å². FIRE moves them whole for up to 250 steps, and only then do their top images climb, by BFGS. They are given up 220 minutes into the search, and in this potential the search's other two limits on time are 180 minutes longer than usual.", "Fixed settings of DFT's correction of a hop: it takes up to 10 quasi-Newton steps, which start from the potential's force constants and move no atom over 0.2 Å. They end once the next is predicted to change the energy by under 0.02 eV, or 0.06 after the last that is allowed, and that change is added. A saddle whose first forces reach 0.15 eV/Å (rms) is also tested by a step off it, if any step is left."], "structure": {"cell": {"a": 10.362, "b": 8.686, "c": 10.388}, "sites": [["Ba", "4c", 0, 0.1544, 0.25], ["Ba", "8e", 0.2892, 0, 0], ["Ge", "4c", 0, 0.5716, 0.25], ["Ge", "8f", 0, 0.2045, 0.5732], ["Ge", "8g", 0.1785, 0.7843, 0.25]], "relaxed_in": "r²SCAN", "starting_structure": "a calculated one from the Materials Project"}, "values": {"barrier_eV": 0.75, "path_crosses_the_crystal": "along c", "hops_calculated_in_DFT": [{"between": "form A and form A", "atoms_move_by_Å": [2.02, 1.19, 1.19], "saddle_above_the_lowest_form_eV": 0.75}, {"between": "form A and form B", "atoms_move_by_Å": [3.15, 2.12, 1.24, 1.0], "saddle_above_the_lowest_form_eV": 0.92}], "neighbours_of_the_atom_that_moves_farthest": {"at_the_limiting_saddle": "2 Ge at 2.49 Å and 3 Ba at 2.90 to 3.16 Å", "nearest_other_atom_there": "Ge at 3.12 Å"}, "size_correction_in_the_barrier_eV": 0.02, "by_the_learned_potential_alone": {"barrier_eV": 0.96, "energies_along_the_limiting_hop_without_size_correction_eV": [0.02, 0.23, 0.71, 0.94, 0.65, 0.21, 0.03], "limiting_hop_bows_by_Å": 0.2}}, "ground_state": {"method": "r²SCAN", "program": "dft", "energy_above_hull_meV_per_atom": 13, "magnetic_order": "none"}, "notes_on_the_results": {"notes": ["As the potential relaxes it, without DFT, the interstitial can rest in several forms. Form A is a pair of Ge atoms 2.36 Å apart, in place of one on a site of Ge2. Form B, which is 0.49 eV higher, is a pair of Ge atoms 2.45 Å apart, in place of one on a site of Ge1. Form C, which is 0.66 eV higher, is a pair of Ge atoms 2.39 Å apart, in place of one on a site of Ge3. Form D, which is 0.64 eV higher, is a pair of Ge atoms 2.28 Å apart, in place of one on a site of Ge3.", "The path also needs 1 other kind of hop, with a lower saddle, which this calculation left to the potential.", "On the potential's interstitial and saddle, r²SCAN found forces of 0.11 eV/Å (rms). Relaxing them in r²SCAN moved atoms by up to 0.15 Å. That took 1 step for the interstitial and 1 step for the saddle.", "Of 37 candidate hops, the potential has a finished band for 27. The search dropped 4 of the 37 beforehand, for lying over about 5 eV halfway or for sliding to another resting place. With no correction for the cell's size, it has the limiting hop's top at 0.94 eV. The lowest hops that this calculation left to the potential are one from form A to form A, in which 4 atoms move together, by 2.12, 2.12, 1.24 and 1.24 Å, with its top at 0.21 eV; one from form A to form A, in which 4 atoms move together, by 2.58, 2.12, 1.24 and 1.19 Å, at 0.34 eV; one from form A to form A, in which the interstitial only turns in place, 2 atoms moving by 1.42 and 1.42 Å, at 0.36 eV. Those with no finished band include one from form A to form D, in which 3 atoms move, by 2.11, 1.51 and 1.24 Å, whose roughly relaxed middle lies at 0.12 eV (though its saddle is probably over 0.66).", "No barrier is given for all three directions, since DFT didn't settle the saddle in 10 steps from the learned potential's structure.", "In the supercell the potential has 0.94 eV for the saddle that limits its own easiest path, and on the same structures, with no atom moved, a second potential, PET-OMat, has 0.49 eV."]}, "run_times": {"this_property": ["The learned potential PET-MAD, relaxations and nudged elastic bands for an interstitial's hops, then single points of the smaller cell in PET-OMat (65 atoms, at least 27 paths, minima and saddles relaxed again with 321 atoms): 3.2 h on 16 vCPUs (AMD EPYC).", "The learned potential PET-MAD, finite-difference Hessian to precondition DFT's steps, 3 runs (65 atoms): 49 to 64 s each on 4 vCPUs (AMD EPYC), summing to 2.9 min.", "r²SCAN single point, 15 runs (65 atoms, 3×3×3 k-mesh): 66 s to 3.1 min each on 16 vCPUs (AMD EPYC), summing to 25 min.", "Together these used 58 vCPU-hours."]}}